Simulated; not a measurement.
{"property": "capture of carriers at a defect's level", "host": "Hf₀.₅Zr₀.₅O₂ in hafnia's polar orthorhombic form, with Hf and Zr in alternate (001) planes", "formula": "HfZrO4", "space_group": "Pc", "defect": "C on a site of O next to La on a site of Zr", "symbol": "C_O–La_Zr", "level": "(-2/-3)", "series": ["Capture at the levels of C_O–La_Zr in Hf₀.₅Zr₀.₅O₂ in hafnia's polar orthorhombic form, with Hf and Zr in alternate (001) planes", "Capture at the (-2/-3) level of C_O in Hf₀.₅Zr₀.₅O₂ in hafnia's polar orthorhombic form, with Hf and Zr in alternate (001) planes, alone and with a neighbouring defect", "Capture at the (-2/-3) level of La_Zr in Hf₀.₅Zr₀.₅O₂ in hafnia's polar orthorhombic form, with Hf and Zr in alternate (001) planes, alone and with a neighbouring defect"], "method": "Every value is calculated by DFT, and not measured, in our plane-wave PAW DFT code. Each is under its method's name: the screened hybrid HSE06; DD-r²SCAN, which is r²SCAN with a share of 1/ε∞ = 0.205 of unscreened exact exchange; the middle-range hybrid HISS; or plain r²SCAN, whose gap is too narrow. The cell has 144 sites, on r²SCAN's lattice, with one mean-value k-point and smooth cutoffs centred on 510 eV (HSE06 and HISS) and 540 eV (DD-r²SCAN and r²SCAN). Each charge's start came from a search of many sites, shapes and spins in r²SCAN and HSE06, on an earlier build. HSE06 relaxed those starts. To find two states that a downhill path joins, one charge's structure is then given the other charge and relaxed. Each method relaxed both states at those spins, and followed each along the line through the minima, with closed shells kept unpolarised. Lower electronic states were searched for at both minima's structures, and not at the other points. The points take a looser SCF tolerance than the default, which moved a test's energy by under 0.2 meV. Where the carrier leaves its orbital on the defect, the difference of the two curves is extended as a straight line. Levels have Kumagai and Oba's correction (Phys. Rev. B 89, 195205), and count from that method's own band edges. The ions beyond the cell are added, as a second vibration that a point charge displaces, to the relaxation energies, Huang–Rhys factors, light, barriers and cross-sections. Cross-sections follow Alkauskas, Yan and Van de Walle (Phys. Rev. B 90, 075202), on each method's anharmonic curves. All take HSE06's electron–phonon coupling with the bands within 26 meV of the edge, uncorrected for the cell's charge, and a point charge's Sommerfeld factor at HSE06's harmonic mean mass. That analysis is by our own code. There is no spin–orbit coupling, dispersion term, vibrational entropy or narrowing of the gap by vibrations.", "lab_check": {"result": "This kind missed most of the marks that were set before it was compared with measurements. Only its levels passed. The figures are HSE06's, mostly for Si, Ge and GaN, and no gate oxide or silicon nitride was checked.", "levels": "Passed in HSE06 and DD-r²SCAN, and missed in the other two. 55 of 57 were found, and missed by 0.13 eV on average (10% of the gap), and by up to 0.67. DD-r²SCAN's missed by 0.13, HISS's by 0.18 and r²SCAN's by 0.28. Differences within a host missed by 0.14 eV, which is 90% of their mean size, though those over 0.2 eV had the right sign in 93% of pairs. The only three in oxides (Ga₂O₃ and ZnO) were all about 0.4 eV too shallow (34 to 71% of their depth). HSE06's gaps of GaN and AlN are 8% too narrow, and the other hybrids' 5 to 16% too wide. Oxides' gaps may be further off.", "relaxation_energies": "Missed. 20 were too large by 0.17 eV on average (53% of the measured mean), as an offset and not a factor, and the other hybrids' were larger still. In GaN about 0.07 eV of that comes from how the measured ones are defined. Changes within a host were good to 28%, and those over 0.1 eV had the right sign in 96% of pairs. Ten phonon energies were 37% too low, largely as they leave out the ions beyond the cell.", "light": "Missed. All 16 energies were too low, by 0.45 eV on average (17%; DD-r²SCAN's missed by 12% and HISS's by 11%) and by up to 1.3 in ZnO, though changes over 0.2 eV within a host all had the right sign. Ten widths in GaN were within 11% on average, but their order was unreliable.", "cross_sections": "Missed badly. 30 of 44 got a value. The 16 that release under three times their relaxation energy were off by a median factor of 10, and by up to 10⁵. The other 14 were off by a median factor of about 6,000, and by up to 10¹⁰ or more, nearly all too low, as were all 7 at attractive centres.", "barriers": "Missed. The cross-sections' own had a value for only 11, which missed by 0.02 eV on average, or as much as their size. Of the 16 classical barriers on the curves, 8 were under 0.1 eV, and the rest were 0.12 to 2.3 eV. So a high barrier or a small cross-section here doesn't show that the real capture is slow."}, "known_error": "A random sample, of 69 levels of 25 defects, was repeated in HSE06 in a cell about twice as large, at one k-point. In gaps over 2 eV the levels moved by 0.3% of the gap on average, the relaxation energies by 1.5% of their mean and the barriers by 5% of theirs. In narrower gaps those were 1.3%, 7% and 27%, the last mostly in a few cases. Cross-sections typically moved under twofold, but at worst by over 10⁵ (in Ge). By the later, fuller set of those repeats, about one in nine distances between the minima, and one in seven Huang–Rhys factors, moved by 10% or more. Searching 26 crossings in all coordinates changed their barriers by about 20% of their mean, and lowered 5 by over 0.1 eV. In a small cell, VASP's HSE06 repeated 172 sums of the two relaxation energies to 0.3% of their mean in the wider gaps, and to 0.5% in the narrower. In one more it ended in another electronic state, and was 55% higher. A barrier that rests on an extended curve is rough. Searching 61 defects again, with three times the random moves, found a lower state at 7 of their 183 stable charges (4%).", "definitions": "Q is the mass-weighted distance along the straight line from the higher charge's minimum (x = 0) to the lower's (x = 1). A charge's relaxation energy is its energy at the other's structure above its own minimum. Its phonon energy is from the cell's curvature along Q about that minimum, and its Huang–Rhys factor counts the phonons in its relaxation. A barrier on the curves is the least classical energy at which the two states meet, with the carrier at its band's edge. Tunnelling or a crossing off the line can make a real activation energy far lower, and a repulsive centre's field adds to it. Marcus's is (released − λ)²/4λ, for the mean relaxation energy λ, where the two are within twofold. A capture is inverted if it releases more than the final charge's relaxation energy. Light's energies are vertical ones, between the level and that band's edge. They're given where they lie in the gap and both charges keep the carrier on the defect, and don't show that it glows. A width is at half height, for a Gaussian. It takes one vibration along the line for all those in the cell, and so is narrower than they would give wherever soft and stiff ones both take part. A cross-section is for direct capture by many phonons alone, into one final structure, and is the coefficient over √(3kT/m), with the density-of-states mass. It leaves out capture through excited or hydrogen-like states, other vibrations, Auger capture and light, so a real one can be far larger. The carrier is taken to be in its band, though many oxides trap holes by themselves. A host's atom between the sites, with an empty site beside it, has sometimes just swung aside by about 1 Å, with its bonds whole. A small v is a vacancy.", "notes_with_values_in_HSE06_unless_they_name_another_method": ["In this host HSE06 traps a hole with no defect, about 0.35 eV from its band's edge. So a defect binds one only by as much as its level is deeper than that.", "Some of these results are doubtful; see the notes after them."], "band_gap_eV": {"HSE06": 5.62, "DD-r²SCAN": 6.33, "HISS": 6.49, "r²SCAN": 4.47}, "level_above_valence_band_eV": {"HSE06": 3.75, "DD-r²SCAN": 4.23, "HISS": 4.53, "r²SCAN": 3.01}, "distance_between_the_minima_u½Å": {"HSE06": 2.52, "DD-r²SCAN": 2.53, "HISS": 2.53, "r²SCAN": 2.48}, "longest_move_of_an_atom_Å": {"HSE06": 0.13, "DD-r²SCAN": 0.13, "HISS": 0.13, "r²SCAN": 0.12}, "part_of_each_relaxation_energy_from_ions_beyond_the_cell_eV": 0.29, "states": [{"charge": -2, "net_spin_μB": 1, "structure_in_HSE06": "One C lies on a 4-fold site of O, with 1 Zr at 2.14 Å, 2 Hf at 2.19 to 2.22 Å, 1 La at 2.39 Å and 5 O at 2.54 to 2.77 Å. One La lies on a 7-fold site of Zr, with 7 O at 2.25 to 2.99 Å and 1 C at 2.39 Å. Those two atoms are 2.39 Å apart.", "relaxation_energy_eV": {"HSE06": 0.96, "DD-r²SCAN": 0.98, "HISS": 1.03, "r²SCAN": 0.89}, "phonon_energy_meV": {"HSE06": 29, "DD-r²SCAN": 30, "HISS": 31, "r²SCAN": 28}, "Huang_Rhys_factor": {"HSE06": 26.0, "DD-r²SCAN": 27.0, "HISS": 28.0, "r²SCAN": 25.0}}, {"charge": -3, "net_spin_μB": 0, "structure_in_HSE06": "One C lies on a 4-fold site of O, with 1 Zr at 2.03 Å, 2 Hf at 2.09 to 2.13 Å, 1 La at 2.39 Å and 1 O at 2.59 Å. One La lies on a 7-fold site of Zr, with 7 O at 2.27 to 3.01 Å and 1 C at 2.39 Å. Those two atoms are 2.39 Å apart.", "relaxation_energy_eV": {"HSE06": 0.93, "DD-r²SCAN": 0.95, "HISS": 0.99, "r²SCAN": 0.87}, "phonon_energy_meV": {"HSE06": 30, "DD-r²SCAN": 30, "HISS": 31, "r²SCAN": 29}, "Huang_Rhys_factor": {"HSE06": 25.0, "DD-r²SCAN": 25.0, "HISS": 26.0, "r²SCAN": 23.0}}], "electron_capture": {"reaction": "C_O–La_Zr(-2) + e⁻ → C_O–La_Zr(-3)", "centre": "repulsive", "energy_released_eV": {"HSE06": 1.87, "DD-r²SCAN": 2.11, "HISS": 1.97, "r²SCAN": 1.46}, "Marcus's_barrier_eV": {"HSE06": 0.23, "DD-r²SCAN": 0.33, "HISS": 0.23, "r²SCAN": 0.09}, "emitted_light_eV": {"HSE06": 0.94, "DD-r²SCAN": 1.15, "HISS": 0.98, "r²SCAN": 0.59}, "its_width_at_0_K_eV": {"HSE06": 0.48, "DD-r²SCAN": 0.48, "HISS": 0.49, "r²SCAN": 0.46}, "absorbed_light_that_frees_the_carrier_eV": {"HSE06": 2.82, "DD-r²SCAN": 3.09, "HISS": 2.99, "r²SCAN": 2.35}, "direct_multiphonon_cross_section_at_300_K_cm²": {"HSE06": 1.9e-21, "DD-r²SCAN": 1.4e-22, "HISS": 1.6e-21, "r²SCAN": 5.2e-20}, "its_range_among_the_hybrids_in_decades": 1.1, "in_HSE06": {"coupling_eV_per_u½Å": 0.0093, "coupling_taken_at": "C_O–La_Zr(-3)", "Sommerfeld_factor_at_300_K": 0.0004, "coefficient_at_300_K_cm³_per_s": 1.6e-14, "cross_section_cm²": {"150 K": 5e-23, "450 K": 1.7e-20}, "its_activation_energy_near_300_K_eV": 0.14}}, "hole_capture": {"reaction": "C_O–La_Zr(-3) + h⁺ → C_O–La_Zr(-2)", "centre": "attractive", "energy_released_eV": {"HSE06": 3.75, "DD-r²SCAN": 4.23, "HISS": 4.53, "r²SCAN": 3.01}, "barrier_rests_on_an_extended_curve_in": "DD-r²SCAN, HISS and r²SCAN", "barrier_on_the_curves_eV": {"DD-r²SCAN": "over 2.5", "HISS": "over 2.5"}, "Marcus's_barrier_eV": {"HSE06": 2.09, "DD-r²SCAN": "over 2.5", "HISS": "over 2.5", "r²SCAN": 1.29}, "emitted_light_eV": {"HSE06": 2.79, "DD-r²SCAN": 3.24, "HISS": 3.5, "r²SCAN": 2.12}, "its_width_at_0_K_eV": {"HSE06": 0.49, "DD-r²SCAN": 0.5, "HISS": 0.51, "r²SCAN": 0.48}, "absorbed_light_that_frees_the_carrier_eV": {"HSE06": 4.68, "DD-r²SCAN": 5.18, "HISS": 5.52, "r²SCAN": 3.87}, "doubts_on_the_cross_section": "In HSE06 the capture releases over three times its relaxation energy, where one vibration gives far too little, and other routes usually take over. The coupling along the line is very weak, as it is where symmetry forbids it, so other vibrations, or a band just past the edge, may carry the capture. An attractive centre often captures much faster through its hydrogen-like states.", "direct_multiphonon_cross_section_at_300_K_cm²": {"HSE06": "under 1e-24", "DD-r²SCAN": "under 1e-24", "HISS": "under 1e-24", "r²SCAN": "under 1e-24"}, "in_HSE06": {"coupling_eV_per_u½Å": 0.0025, "coupling_taken_at": "C_O–La_Zr(-2)", "Sommerfeld_factor_at_300_K": 27.0}}, "agreement_between_methods": {"the_level_lies": {"in the gap's upper half": "HSE06, DD-r²SCAN, HISS and r²SCAN"}, "the_lower_barrier_on_the_curves_is": {"the electron's": "HSE06, DD-r²SCAN, HISS and r²SCAN"}, "the_electron's_capture_is": {"inverted": "HSE06, DD-r²SCAN, HISS and r²SCAN"}, "the_hole's_capture_is": {"inverted": "HSE06, DD-r²SCAN, HISS and r²SCAN"}, "range_of_λ_among_the_hybrids_as_percent_of_its_mean": 7}, "atoms_in_HSE06": {"orbital_that_takes_the_carrier": "By Löwdin's projections at x = 0.5 and one k-point, which can make like atoms differ, it has 48% on C1 (mostly p), 11% on La1 (mostly d), 9% on Zr1 (mostly d), 9% on Hf1 (mostly d) and 6% on Hf2 (mostly d), and 1% on the half of the atoms that is furthest from the defect.", "bonds_and_near_distances_that_change_most_Å_from_-2_to_-3": ["Zr1–O12 2.224 → 2.344", "Zr1–C1 2.139 → 2.031", "Hf1–C1 2.192 → 2.088", "Hf2–C1 2.215 → 2.134", "Hf2–O11 2.169 → 2.236", "O10–Hf1 2.071 → 2.134"], "columns": "atom | place at x = 0, in Å from the defect's middle | move to x = 1, in Å | moments at x = 0 and 1, in μB | Bader charges likewise", "nearest_atoms": ["C1 | -0.66 -0.76 0.64 | 0.01 0.03 0.00 | 0.54 0.00 | -1.53 -1.87", "La1 | 0.66 0.76 -0.64 | 0.02 -0.01 -0.03 | 0.13 0.00 | 2.11 2.09", "Zr1 | -2.02 -1.61 -0.77 | 0.06 0.04 0.10 | 0.05 0.00 | 2.59 2.50", "Hf1 | -1.72 0.72 1.86 | 0.05 -0.07 -0.03 | 0.07 0.00 | 2.64 2.56", "Hf2 | 0.97 -1.66 1.83 | -0.08 0.04 -0.03 | 0.04 0.00 | 2.66 2.61", "O2 | 2.19 -0.40 0.64 | 0.01 0.00 0.00 | 0.00 0.00 | -1.38 -1.38", "O3 | -0.07 1.85 1.36 | -0.01 0.03 -0.03 | 0.00 0.00 | -1.36 -1.36", "O5 | -0.57 -0.74 -2.12 | 0.02 0.01 -0.04 | 0.02 0.00 | -1.39 -1.39", "O6 | 2.31 -0.41 -2.07 | 0.02 -0.02 -0.01 | 0.00 0.00 | -1.38 -1.38", "O7 | -0.45 -0.68 3.17 | 0.02 0.02 0.05 | 0.03 0.00 | -1.38 -1.38", "O8 | -3.36 -0.30 0.55 | -0.02 -0.02 0.01 | 0.01 0.00 | -1.38 -1.38", "O9 | -2.61 -2.67 1.10 | -0.08 -0.07 -0.01 | 0.04 0.00 | -1.38 -1.39", "O10 | -2.63 2.39 1.04 | -0.01 -0.02 -0.02 | 0.00 0.00 | -1.39 -1.39", "O11 | 2.67 -2.76 1.04 | -0.03 -0.01 -0.02 | 0.00 0.00 | -1.38 -1.38", "O12 | -3.85 -2.66 -1.49 | 0.00 -0.02 -0.03 | 0.00 0.00 | -1.37 -1.37"]}, "curves_in_HSE06": {"columns": "x | Q in u½Å | the cell's energy in eV above its own minimum, of C_O–La_Zr(-2) | of C_O–La_Zr(-3). Brackets mark a point that the curve leaves out, as one charge's electrons are changing their state there or before it, and a dash one that wasn't obtained.", "points": ["-2.04 | -5.14 | 2.596 | (5.102)", "-1.49 | -3.75 | 1.396 | 3.602", "-0.97 | -2.44 | 0.596 | 2.338", "-0.46 | -1.16 | 0.137 | 1.332", "0.00 | 0.00 | 0.000 | 0.641", "0.25 | 0.63 | 0.041 | 0.366", "0.50 | 1.26 | 0.165 | 0.165", "0.75 | 1.89 | 0.374 | 0.042", "1.00 | 2.52 | 0.670 | 0.000", "1.46 | 3.67 | 1.446 | 0.147", "1.92 | 4.83 | 2.539 | 0.612", "2.38 | 5.98 | 3.925 | 1.413", "2.84 | 7.15 | (5.612) | 2.615"]}, "host_crystal": {"primitive_cell_Å": ["0.0000 5.0511 0.0000", "-0.0077 0.0000 5.0781", "5.2654 0.0000 -0.0080"], "supercell_matrix": [[-2, 1, -1], [1, -2, -1], [-1, -2, 1]], "nearest_image_Å": 12.5, "means_over_directions_in_r²SCAN": {"optical_permittivity": 4.88, "static_permittivity": 23.6, "mean_longitudinal_optical_phonon_meV": 83}, "masses_of_one_band_and_valley_in_HSE06": {"electron": {"density_of_states": 1.8, "harmonic_mean": 1.8}, "hole": {"density_of_states": 2.5, "harmonic_mean": 1.7}}}, "notes_on_the_results": {"notes_with_values_in_HSE06_unless_they_name_another_method": ["C_O–La_Zr(-2) is never the lowest charge (a negative U), by at least 0.04 eV: -1 and -3 are equal at 3.76 eV from the valence band's edge.", "This C_O–La_Zr(-3) lies 0.03 eV above the lowest that was found at that charge. The level between the two charges' lowest states is at 3.72 eV from the valence band's edge.", "In the search for starts this pair at -2 and -3 lay above its separated parts at every Fermi level, so there it isn't bound, and would last only while they can't move.", "When the lowest C_O–La_Zr(-3) was given a hole, it relaxed to a state 0.50 eV above the lowest C_O–La_Zr(-2)."]}, "run_times": ["HSE06 relaxation and search for lower electronic states in our DFT code, 4 runs (144 atoms): 31 to 46 s each on one H100.", "HSE06 in our DFT code: both charges' relaxations, the points of both curves, and the searches for lower electronic states (144 atoms): 362 s on one H100.", "HSE06 relaxation of the perfect supercell, and band edges in the primitive cell, in our DFT code (144 atoms): 24 s on one H200.", "HSE06 electron–phonon couplings with the band edges in our DFT code (144 atoms): 159 s on one H100.", "DD-r²SCAN in our DFT code: both charges' relaxations, the points of both curves, and the searches for lower electronic states (144 atoms): 343 s on one H100.", "DD-r²SCAN relaxation of the perfect supercell, and band edges in the primitive cell, in our DFT code (144 atoms): 24 s on one H200.", "HISS in our DFT code: both charges' relaxations, the points of both curves, and the searches for lower electronic states (144 atoms): 318 s on one H100.", "HISS relaxation of the perfect supercell, and band edges in the primitive cell, in our DFT code (144 atoms): 34 s on one H200.", "r²SCAN in our DFT code: both charges' relaxations, the points of both curves, and the searches for lower electronic states (144 atoms): 1,431 s on 32 vCPUs (Intel Xeon Platinum 8488C).", "r²SCAN relaxation of the perfect supercell, and band edges in the primitive cell, in our DFT code (144 atoms): 17 s on 32 vCPUs (AMD EPYC)."]}